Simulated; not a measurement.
{"formula": "PbAl2O4", "space_group": "Ama2", "property": "large polarons", "method": {"name": "r²SCAN, by Fröhlich's model and Feynman's solution of it, from the band masses, the Born charges and the vibrations at Γ", "program": "dft", "known_error": "In our tests on six simple semiconductors and halides, the electrons' coupling lay within 20% of the value that follows from measurements in five (listed by Devreese, arXiv:cond-mat/0004497) and was half of it in CuCl (whose measured phonon we took from memory), and holes, edges of d or f bands and compounds of Pb, Bi or Po weren't tested."}, "notes": ["Spin–orbit coupling is left out. Where an edge is made of the levels of Pb, other than s levels, it can change that carrier's mass severalfold, and the other values change with the mass.", "Masses are in electron masses, at the polar phonons' energy from each band edge, and α is the Fröhlich coupling. The model leaves out short-range forces, which can trap a carrier whatever its α.", "Here k is in the reciprocal vectors of the cell that is given.", "The remaining notes are on the crystal's structure and ground state.", "The gap in r²SCAN is typically 20 to 30% too narrow, by our tests.", "With spin–orbit coupling a gap in r²SCAN is usually too narrow, so it needn't be nearer the real one than the gap without."], "structure": {"cell": {"a": 8.467, "b": 9.252, "c": 5.084}, "sites": [["Pb", "4b", 0.25, 0.0299, 0], ["Al", "8c", 0.0542, 0.1718, 0.4687], ["O", "4a", 0, 0, 0.3588], ["O", "4b", 0.25, 0.1856, 0.3501], ["O", "8c", 0.0555, 0.1911, 0.8126]], "relaxed_in": "r²SCAN", "starting_structure": "a measured one from the Crystallography Open Database"}, "values": {"electron_frohlich_coupling": 4.62, "electron_polaron_binding_meV": 199, "electron_polaron_mass_m_e": 4.1, "hole_frohlich_coupling": 6.6, "hole_polaron_binding_meV": null, "hole_polaron_mass_m_e": null, "mean_longitudinal_polar_phonon_meV": 40}, "ground_state": {"method": "r²SCAN", "program": "dft", "energy_above_hull_meV_per_atom": 6, "magnetic_order": "none"}, "notes_on_the_results": {"notes": ["ε∞ is 3.46 and ε₀ is 15.7, and 1/ε∞ − 1/ε₀, as a mean over directions, is 0.220. The longitudinal polar modes that screen most lie between 12 and 114 meV. One mean stands for them only roughly.", "Electrons, at the zone-boundary point k = (0, 0.5, 0.5): the conductivity mass is 0.94, and α uses ⟨√m⟩² = 1.1. Summed over the polar modes, α is 4.62, and with a mean phonon of 40 meV the length √(ħ/2mω) is 9.4 Å. The polaron is bound by 199 meV, and its mass is 4.1. With the band's anisotropy, the coupling is taken to add to the polaron's mass as α = 5.22 would in a round band. By direction and band, the masses run from about 0.68 to 4.0 or more, so one mass stands for them only roughly.", "Holes, at the zone-boundary point k = (0, 0.5, 0.5): the conductivity mass is 1.9, and α uses ⟨√m⟩² = 2.3. Summed over the polar modes, α is 6.60, and with a mean phonon of 41 meV the length √(ħ/2mω) is 6.3 Å. The polaron is bound by 310 meV, and its mass is 73. With the band's anisotropy, the coupling is taken to add to the polaron's mass as α = 8.30 would in a round band. By direction and band, the masses run from about 1.1 to 10 or more, so one mass stands for them only roughly. The polaron's binding and mass count as no value, since so strongly coupled a carrier may well trap itself and hop, which a large polaron's model doesn't describe. At 0.64 Å⁻¹ from this edge the band is still within 0.05 eV of it, where even the heaviest fitted mass would put it 0.16 eV away. So the band is flatter along that way than the model takes it to be, or has another valley there, and these carriers' values are rough. Another valley at a point near k = (0.22, 0, 0), 0.12 eV further from the gap, is left out."]}, "run_times": {"this_property": ["r²SCAN DFPT Γ-point phonons, permittivity and Born charges with their ground state (14 atoms, 48 k-points, further k-points of its own for the field's response): 91 s on 4 vCPUs (Intel Xeon 6975P-C).", "r²SCAN single point with band energies (14 atoms, 48 k-points, bands at 105 k-points): 11 s on 16 vCPUs (AMD EPYC).", "r²SCAN single point with band energies, 3 runs (14 atoms, 48 k-points): from 10 s (bands at 19 k-points) to 14 s (bands at 23 k-points) on 4 vCPUs (AMD EPYC), summing to 38 s.", "Together these used 12 vCPU-minutes."]}}